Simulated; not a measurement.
{"formula": "TlZnPuTe3", "space_group": "Cmcm", "property": "magnetic ground state among collinear orders", "method": {"name": "r²SCAN+rVV10", "program": "dft", "known_error": "On compounds of Ce, Yb and the actinides in our tests, it told rightly whether a magnet has a net moment or is an antiferromagnet in 29 of 41, and gave moments to 30 of 43 that have no magnetic order."}, "notes": ["The moments are spins alone, and a site's is that within a sphere whose radius is about 0.4 of its atom's shortest bond.", "A label such as Te1 counts that element's sites, in the structure's order.", "The values with spin–orbit coupling rest on a further run, with no atom moved and the spins started along c. All the others leave it out. A small change in an actinide's spin doesn't show that the coupling matters little.", "A partly filled 5f shell has several states in r²SCAN, and a calculation can end in one that is up to 0.1 eV per atom above the lowest, with another gap and another ranking of the magnetic orders.", "The moments on plutonium are the spins alone, without the orbital moment, which opposes the spin and is usually as large or larger. The real moments on plutonium, and their order, may be quite different, or they may vanish. With five 5f electrons plutonium's real moment is about 1 μB at most, and with six it is zero, so a larger spin here doesn't mean a larger real moment."], "caution": "Some of these results are doubtful; see the notes after them.", "structure": {"cell": {"a": 4.376, "b": 15.169, "c": 11.709}, "sites": [["Tl", "4c", 0, 0.2454, 0.25], ["Zn", "4c", 0, 0.5366, 0.25], ["Pu", "4a", 0, 0, 0], ["Te", "4c", 0, 0.9268, 0.25], ["Te", "8f", 0, 0.362, 0.5664]], "relaxed_in": "r²SCAN+rVV10", "starting_structure": "a calculated one from the Open Quantum Materials Database"}, "values": {"magnetic_order": "ferromagnetic", "kind_of_order_is_decided_in_this_method": false, "net_moment_μB_per_formula_unit": 5.0, "magnetisation_T": 0.3, "site_moments_μB": {"Pu": 4.97, "Te1": -0.04, "Te2": -0.05}, "with_spin_orbit": {"sizes_of_spin_moments_μB": {"Pu": 4.8}, "net_spin_moment_μB_per_formula_unit": 4.87}, "without_it_on_the_same_k_points": {"sizes_of_spin_moments_μB": {"Pu": 4.97}, "net_spin_moment_μB_per_formula_unit": 5.0}, "list_of_orders": [{"order": "spins opposed in none of the Pu–Pu pairs at 4.38 Å, none at 5.85 Å and all at 7.89 Å", "energy_meV_per_magnetic_atom": -0.2}, {"order": "parallel spins", "energy_meV_per_magnetic_atom": 0}, {"order": "spins opposed in none of the Pu–Pu pairs at 4.38 Å, half at 5.85 Å and all at 7.89 Å", "energy_meV_per_magnetic_atom": 3.2}, {"order": "spins opposed in none of the Pu–Pu pairs at 4.38 Å, half at 5.85 Å and none at 7.89 Å", "energy_meV_per_magnetic_atom": 3.3}, {"order": "spins opposed in all of the Pu–Pu pairs at 4.38 Å, none at 5.85 Å and half at 7.89 Å", "energy_meV_per_magnetic_atom": 7.4}]}, "ground_state": {"method": "r²SCAN+rVV10", "program": "dft", "energy_above_hull_meV_per_atom": 18}, "notes_on_the_results": {"notes": ["By their coarse meshes of k-points, the list's energies can be several meV off.", "The magnetic order is undecided, since the lowest states are too close to rank with confidence. One of them has opposed spins and no net moment, and the values are for another.", "No state is clearly lower than this one, of those found from nine collinear starts. The list's distances and energies, per Pu, are from rougher runs with fewer k-points, on the structure relaxed from parallel spins. With the full k-points, and relaxed only where that promised a gain, the best other state lies 0.3 meV per Pu lower. That is so slight that parallel spins are shown by convention. The gap depends on the order: in r²SCAN+rVV10 and on the same k-points, another state, with opposed spins and no net moment, has a gap that is 0.13 eV wider. In the rougher runs, an opposed order at +3.2 meV per Pu has a gap in r²SCAN+rVV10 that is 0.32 eV wider than parallel spins'. The list leaves out further states, from +10.2 up.", "In r²SCAN+rVV10, a gap as narrow as this crystal's is often half the real one, or less."]}}